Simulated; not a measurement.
{"formula": "PdPt12Sn3", "space_group": "P4/mmm", "property": "relaxed structure and formation energy", "method": {"name": "r²SCAN", "program": "our DFT code", "known_error": "On alloys and other crystals with few anions or none in our tests, it missed measured formation enthalpies by 0.05 eV per atom and volumes by 1.5% on average. Its competing phases and elements may have used any of our builds. Put on one zero, their energies agreed within 0.13 meV per atom in nine of ten, but about one magnetic run in fifty ended in another state."}, "notes": ["A learned potential took the relaxation's first steps, and DFT finished it. No distortion of lower symmetry was looked for, except any that an order of spins or orbitals brings, so the crystal may be unstable against one.", "The values with spin–orbit coupling rest on a further run, with no atom moved. All the others leave it out. In our tests on six compounds, our DFT code and VASP differed by 0.01 eV per atom on average in the coupling's effect on the formation energy.", "The hull is built from a list of measured and predicted phases of these elements, in the same method. Most of those were relaxed by a learned potential and then loosely by DFT, which in a few left the potential's cell as it was.", "In our tests the cohesive energies of 22 transition metals missed by 0.4 eV per atom on average, and a compound carries its elements' errors in proportion.", "The states at the Fermi level are averaged over about 0.1 eV.", "A label such as Pt1 counts that element's sites, in the structure's order.", "The formation energy is relative to fcc Pd (ferromagnetic in r²SCAN, unlike the real metal; the moments lower that metal by about 10 meV per Pd atom), fcc Pt and grey Sn.", "Our list of phases has no other structure of this formula, so none was compared.", "r²SCAN puts grey tin, the reference for Sn, about 0.1 eV per atom too far below white tin, the metal (against the real difference in Mehl et al., arXiv:2010.07168). So a metal's formation energy can be about 0.1 eV too high for each Sn atom, as our fit to measured intermetallics also finds, with a wide scatter. That changes its energy above the hull only where elemental Sn is a competing phase."], "structure": {"cell": {"a": 3.997, "c": 16.041}, "sites": [["Pd", "1a", 0, 0, 0], ["Pt", "1c", 0.5, 0.5, 0], ["Pt", "1d", 0.5, 0.5, 0.5], ["Pt", "2h", 0.5, 0.5, 0.2494], ["Pt", "4i", 0, 0.5, 0.1222], ["Pt", "4i", 0, 0.5, 0.3735], ["Sn", "1b", 0, 0, 0.5], ["Sn", "2g", 0, 0, 0.243]], "relaxed_in": "r²SCAN", "before_relaxation": {"source": "a calculated one from the Alexandria database", "space_group": "P4/mmm", "cell": {"a": 4.036, "c": 16.133}, "sites": [["Pd", "1a", 0, 0, 0], ["Pt", "1c", 0.5, 0.5, 0], ["Pt", "1d", 0.5, 0.5, 0.5], ["Pt", "2h", 0.5, 0.5, 0.2493], ["Pt", "4i", 0, 0.5, 0.1221], ["Pt", "4i", 0, 0.5, 0.3735], ["Sn", "1b", 0, 0, 0.5], ["Sn", "2g", 0, 0, 0.2433]]}}, "values": {"formation_energy_eV_per_atom": -0.282, "energy_above_hull_meV_per_atom": 28, "cohesive_energy_eV_per_atom": 5.41, "band_gap_eV": 0.0, "states_at_fermi_level_per_eV_per_atom": 0.92, "unenhanced_sommerfeld_coefficient_mJ_per_K2_per_mol_of_atoms": 2.17, "density_g_per_cm3": 18.16, "volume_Å3_per_atom": 16.02, "magnetic_order": "none", "formation_energy_with_spin_orbit_eV_per_atom": -0.254, "band_gap_with_spin_orbit_eV": 0.0, "states_at_fermi_level_with_spin_orbit_per_eV_per_atom": 0.78, "dimensions_of_bonding": 3, "is_polar": false, "nearest_neighbours_Å": {"Pt–Sn": 2.78, "Pd–Pt": 2.8, "Pt–Pt": 2.8}, "neighbours": {"Pd": "12 Pt (8 at 2.80 and 4 at 2.83 Å) [cuboctahedron]", "Pt1": "8 Pt at 2.80 Å and 4 Pd at 2.83 Å [cuboctahedron]", "Pt2 and Pt3": "4 Sn at 2.83 Å and 8 Pt at 2.82 to 2.86 Å [cuboctahedron]", "Pt4": "2 Sn at 2.78 Å, 2 Pd at 2.80 Å and 8 Pt (2 at 2.80, 4 at 2.83 and 2 at 2.86 Å) [cuboctahedron]", "Pt5": "8 Pt (2 at 2.82, 4 at 2.83 and 2 at 2.85 Å) and 4 Sn (2 at 2.85 and 2 at 2.89 Å) [cuboctahedron]", "Sn1 and Sn2": "12 Pt at 2.78 to 2.89 Å [cuboctahedron]"}, "shortest_distances_of_other_pairs_Å": {"Pd–Sn": 3.9, "Pd–Pd": 4.0, "Sn–Sn": 4.0}, "lowest_mixture_of_other_formulas": [{"formula": "PdPt5Sn2", "space_group": "Pbam", "share_of_atoms": 0.5, "formation_energy_eV_per_atom": -0.422, "structure_is_from": "Alexandria"}, {"formula": "Pt3Sn", "space_group": "Pm-3m", "share_of_atoms": 0.25, "formation_energy_eV_per_atom": -0.393, "structure_is_from": "the Materials Project"}, {"formula": "Pt", "share_of_atoms": 0.25}], "energy_above_that_mixture_meV_per_atom": 28}, "notes_on_the_results": {"notes": ["The relaxed crystal is itself among the listed phases, one from Alexandria.", "No lower state came from starting with parallel or opposed spins."]}, "run_times": {"relaxation_and_ground_state": ["The learned potential PET-MAD, first guess at the structure, which DFT may not use (16 atoms): 14 s on 4 vCPUs (AMD EPYC).", "Our DFT code, r²SCAN single point, 3 runs (16 atoms): from 18 s (196 k-points, light settings) to 41 s (32 k-points, spin-polarised) on 4 vCPUs (Intel Xeon), summing to 85 s.", "Our DFT code, r²SCAN single point, 18 runs: from 6 s (16 atoms, 243 k-points, spin-polarised, light settings) to 42 s (16 atoms, 864 k-points) on 16 vCPUs, summing to 5.2 min.", "Our DFT code, r²SCAN relaxation (16 atoms, 196 k-points, 5 steps): 18 s on 16 vCPUs (Intel Xeon).", "Our DFT code, r²SCAN single point with band energies (16 atoms, 196 k-points, bands at 111 k-points): 14 s on 16 vCPUs (AMD EPYC).", "Our DFT code, r²SCAN single point with density of states (16 atoms, 98 k-points, 784-point k-mesh for the density of states): 16 s on 16 vCPUs (Intel Xeon).", "Our DFT code, r²SCAN+SOC single point with density of states (16 atoms, 98 k-points, 784-point k-mesh for the density of states): 40 s on 16 vCPUs (AMD EPYC).", "Together these used 1.9 vCPU-hours."]}}